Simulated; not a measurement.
{"formula": "Y8MgAg2", "space_group": "C2/m", "property": "orbital make-up of the electronic states", "method": {"name": "r²SCAN, with Löwdin's projections of the states", "program": "our DFT code", "known_error": "In our tests on 61 crystals, our DFT code and VASP agreed within 0.05 eV on a centre and 1 point on a share nine times in ten, but another choice of orbitals often changes a share by 10 to 60% of itself, and typically moves a centre by 0.1 eV, or by 0.3 for an early metal's d and 0.7 for a metal's p."}, "notes": ["Our DFT code projects the states on free atoms' orbitals, made orthogonal by Löwdin's method, and our own script averages over energy, so counts and shares are approximate.", "A shell's centre is the mean energy of the middle 80% of its filled states, over all its element's atoms, and its marks are the means around their 10% and 90% points. Its count includes its share of the bonds, so a formally empty shell has one too.", "Energies are from the Fermi level, and states are counted down to −12 eV, or −17 for Y 4d. A shell may have gaps between its marks, so its centre is a mean and needn't be a level. Weight in a distant band can pull a mark far out, and the centre too.", "Densities of states are of both spins, and are converged to about 5%, except beside narrow peaks and in dips. Those at the Fermi level are averaged over about 0.1 eV, so beside a steep edge they take in its tail.", "The rest of the states lies in shells that aren't named, such as most elements' outer s, or in no orbital, as between the atoms. Most metals' empty p shells aren't projected on, so their neighbours' counts and shares take in part of that weight.", "The d shell of Y is wide enough to take in part of the neighbours' states, so its weight in the filled states and at the Fermi level can be too high."], "caution": "The crystal's structure or ground state is in some doubt; see the notes after the results.", "values": {"filled_shells": {"Y 4d": {"electrons_per_atom": 2.1, "centre_eV": -1.01, "lower_mark_eV": -3.2, "upper_mark_eV": -0.2}, "Ag 4d": {"electrons_per_atom": 9.7, "centre_eV": -5.2, "lower_mark_eV": -5.3, "upper_mark_eV": -5.1}}, "states_at_the_fermi_level_per_eV_per_atom": 0.7, "mean_states_per_eV_per_atom_in_ranges_from_the_fermi_level": {"−1.5 to 0 eV": 0.95, "−0.3 to 0 eV": 1.07, "0 to 0.3 eV": 0.56, "0 to 1.5 eV": 1.11}, "shares_at_the_fermi_level_percent": {"Y 4d": 79, "Ag 4d": 1, "the rest": 20}, "states_at_the_fermi_level_per_eV_per_atom_of_its_element": {"Y 4d": 0.76, "Ag 4d": 0.045}}, "structure": {"cell": {"a": 17.938, "b": 5.276, "c": 7.129, "beta": 108.83}, "sites": [["Y", "4i", 0.0954, 0, 0.4699], ["Y", "4i", 0.1741, 0, 0.9785], ["Y", "4i", 0.3087, 0, 0.6947], ["Y", "4i", 0.4681, 0, 0.2231], ["Mg", "2a", 0, 0, 0], ["Ag", "4i", 0.3175, 0, 0.2975]], "relaxed_in": "r²SCAN", "starting_structure": "a calculated one from the Alexandria database"}, "ground_state": {"method": "r²SCAN", "program": "our DFT code", "energy_above_hull_meV_per_atom": 35, "magnetic_order": "ferromagnetic", "kind_of_order_is_decided_in_this_method": false}, "notes_on_the_results": {"notes": ["Within 1.5 eV of the Fermi level the density of states, per eV and atom and averaged over about 0.1 eV, is highest (1.83) at +1.00 eV. Within 1.5 eV of the Fermi level it is lowest (0.47) at the lower end of that range.", "The remaining notes are on the crystal's structure and ground state.", "The crystal's relaxation moved far from the starting structure.", "The magnetic order is undecided, since the lowest states are too close to rank with confidence. DFT often gives a metal weak moments that the real one lacks, so this one's may not be real."]}, "run_times": {"this_property": ["Our DFT code, r²SCAN single point with density of states (11 atoms, 294 k-points, 1,690-point k-mesh for the density of states, spin-polarised): 2.9 min on 16 vCPUs (AMD EPYC)."]}}